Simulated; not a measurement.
{"formula": "SrMgAu2Al2", "space_group": "P-3m1", "property": "plasma frequency and Fermi velocity", "method": {"name": "r²SCAN", "program": "The DFT code and BoltzTraP2 26.3.1", "known_error": "In our tests on 28 metals, its plasma frequencies missed the measured ones by 13% in the median and were mostly too high, most of all in the magnets Fe and FeSn, at 1.7 and 2.6 times the measured."}, "notes": ["BoltzTraP2 interpolated the bands from 415 irreducible k-points. The sums over the Fermi surface are at 300 K, without spin–orbit coupling. The plasma frequency is Drude's, unscreened. All electrons are taken to have one mean free path λ, which isn't calculated. Correlations that make electrons heavier are left out."], "structure": {"cell": {"a": 4.46, "c": 7.552}, "sites": [["Sr", "1a", 0, 0, 0], ["Mg", "1b", 0, 0, 0.5], ["Au", "2d", "1/3", "2/3", 0.3107], ["Al", "2d", "1/3", "2/3", 0.6834]], "relaxed_in": "r²SCAN", "starting_structure": "a calculated one from the Alexandria database"}, "values": {"plasma_frequency_eV": 5.54, "rms_fermi_velocity_1e5_m_per_s": 9.41, "resistivity_times_mean_free_path_1e-16_ohm_m2": 15.6, "lowest_plasma_frequency_eV": 1.88, "highest_plasma_frequency_eV": 6.65, "resistivity_times_mean_free_path_along_best_axis_1e-16_ohm_m2": 11.0, "resistivity_times_mean_free_path_along_worst_axis_1e-16_ohm_m2": 89.2}, "ground_state": {"method": "r²SCAN", "program": "dft", "energy_above_hull_meV_per_atom": 0, "magnetic_order": "none"}, "notes_on_the_results": {"notes": ["The plasma frequency is 6.65 eV in the ab plane and 1.88 along c, with a root mean square of 5.54. On their own k-mesh, these sums have 0.29 states per eV and atom at the Fermi level.", "The resistivity times λ is 11.0 × 10⁻¹⁶ Ω m² in the ab plane and 89.2 along c, with a harmonic mean of 15.6."]}, "run_times": {"this_property": ["r²SCAN single point with band energies, 2 runs (6 atoms, 450 k-points): 11 s (bands at 76 k-points) and 19 s (bands at 202 k-points) on 4 vCPUs (AMD EPYC).", "r²SCAN single point with band energies, 3 runs (6 atoms, 450 k-points): from 10 s (bands at 415 k-points) to 11 s (bands at 320 k-points) on 16 vCPUs (AMD EPYC), summing to 31 s.", "BoltzTraP2, band interpolation and Boltzmann transport, 3 runs (6 atoms, 5 bands): from 8 s (202 irreducible k-points) to 12 s (415 irreducible k-points) on 4 vCPUs (AMD EPYC), summing to 30 s.", "Together these used 12 vCPU-minutes."]}}